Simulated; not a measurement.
{"property": "how strain changes a hop's barrier", "host": "zinc-blende ZnS", "formula": "ZnS", "defect": "an interstitial Co", "symbol": "Co_i", "method": "Plane-wave PAW DFT, in a supercell of 256 sites with one k-point away from Γ, Gaussian smearing of 0.01 eV and no symmetry, at 0 K and without vibrations, dispersion or spin–orbit coupling. The starts are the lowest form and the highest saddle of the lowest path for long-range travel that a search with elastic bands had found in r²SCAN, without strain and with an older build. r²SCAN relaxed the atoms to 0.005 eV/Å without strain, and to 0.01 at each strain of the series. The saddle, to twice those forces, came from a minimum-mode search that tested its curvature and order once but not its ends, and was mostly followed by relaxations across that mode and our own Newton steps along it. HSE06 and PBEsol each moved the atoms again, without strain. Each method has its own lattice and elastic constants, and its cutoff's middle is 570 eV in r²SCAN, 390 eV in HSE06 and 390 eV in PBEsol. Each relaxed cell was searched for lower electronic states, with an open shell's net spin held. A strained one starts from the unstrained structure and magnetic order, so another form may come lower under strain. Dipoles come from the stress less the perfect supercell's, averaged over the defect's own symmetry. Charged formation energies have Kumagai and Oba's correction, with r²SCAN's static permittivity and its slope in the strain. Their dipoles take the band edge's own slope, in place of the program's estimated offset. A barrier is a plain difference of energies.", "known_error": "This kind missed its check against measurements. The main methods missed five measured migration volumes, all small, by 93% of their mean size on average. Only one was in a host with a gap, germanium, where r²SCAN has the right sign but over twice the size. No saddle's anisotropy was checked. A migration volume can depend on the supercell's size, mostly in oxides and Ge. In r²SCAN a larger supercell changed 13 of 77 migration volumes by over 10% and 0.5 Å³, with a median of 19% among those. Ten of them were among the 32 in oxides, and two among the five in Ge.", "definitions": "Strain and stress are positive in tension. The conventional cell's a lies along x and its b in the plane of x and y, and tensors are listed as xx, yy, zz, yz, xz and xy. The elastic dipole is minus the formation energy's slope in the strain, with the atoms' chemical potentials fixed. The relaxation volume is that energy's slope in the pressure, where 1 Å³ is 6.24 meV/GPa. It's the crystal's change of volume at a fixed number of sites. An atom's listed neighbours are only its nearest, and may leave out bonds that are over about a tenth longer. A charged defect's values depend on where its electrons go, and have the Fermi level tied to the valence band's top unless they name the conduction band. Where a strain splits either edge, dipoles and slopes take its mean. The barrier is the saddle's energy over the lowest form's, which needn't lie beside it, and leaves out the defect's formation. The migration dipole is the saddle's less the mean over the lowest form's orientations, and a positive migration volume means that pressure raises the barrier. Under biaxial strain the crystal is a film on the named plane with a free face, and under uniaxial stress a bar along the named direction with free sides, both by linear elasticity. Slopes are for the printed orientation under each equivalent plane or direction. The series takes at each sign the one that lowers the energy most, as if the defect could turn, and does so for the form and the saddle separately, so it gives the easiest copy of this hop, which needn't be enough for long-range travel. The barrier's slopes hold only while a strain splits the lowest form's orientations by less than kT.", "notes": ["This charge needn't be the stable one at a given Fermi level."], "host_crystal": {"space_group": "F-43m", "a_b_c_Å": {"r²SCAN": [5.39, 5.39, 5.39], "HSE06": [5.425, 5.425, 5.425], "PBEsol": [5.357, 5.357, 5.357]}, "volume_per_atom_Å3": {"r²SCAN": 19.58, "HSE06": 19.96, "PBEsol": 19.21}, "bulk_modulus_GPa": {"r²SCAN": 79, "HSE06": 75, "PBEsol": 79}, "elastic_constants_in_r²SCAN_GPa": {"C11": 107, "C12": 64, "C44": 50}, "band_gap_eV": {"r²SCAN": 2.71, "HSE06": 3.28, "PBEsol": 2.09}, "gap_under_pressure_meV_per_GPa": {"r²SCAN": 58.5, "HSE06": 63.2, "PBEsol": 54.6}}, "lowest_form": {"charge": 1, "net_spin_μB": 2, "structure_in_r²SCAN": {"point_group_within_0.04_Å": "-43m", "in_words": "One Co lies between the sites, with 4 Zn at 2.52 Å and 6 S at 2.65 to 2.66 Å. The largest moments, in μB, are 1.82 on Co.", "nearest_atoms_Å": ["Co 0.00 0.00 0.00", "Zn 1.46 1.46 1.46", "Zn 1.46 -1.46 -1.46", "Zn -1.46 1.46 -1.46", "Zn -1.46 -1.46 1.46", "S 0.00 0.00 2.65", "S 2.65 0.00 0.00", "S 0.00 2.65 0.00", "S 0.00 0.00 -2.66", "S 0.00 -2.66 0.00", "S -2.66 0.00 0.00"]}, "Bader_charges_and_volumes_in_r²SCAN": "Co +0.60 e and 11.9 Å³; the perfect host's S -0.97 e and 26.1 Å³; the perfect host's Zn +0.97 e and 13.1 Å³", "elastic_dipole_eV": {"r²SCAN": [4.2, 4.2, 4.2, 0.0, 0.0, 0.0], "HSE06": [3.9, 3.9, 3.9, 0.0, 0.0, 0.0], "PBEsol": [3.4, 3.4, 3.4, 0.0, 0.0, 0.0]}, "relaxation_volume_Å3": {"r²SCAN": 8.6, "HSE06": 8.4, "PBEsol": 6.8}, "relaxation_volume_with_the_Fermi_level_at_the_conduction_band_Å3": {"r²SCAN": 17.9, "HSE06": 18.5, "PBEsol": 15.6}}, "saddle": {"charge": 1, "net_spin_μB": 2, "structure_in_r²SCAN": {"point_group_within_0.04_Å": "m", "in_words": "One Co lies between the sites, with 3 S at 2.29 to 2.37 Å, 1 Zn at 2.36 Å and 2 Zn at 2.54 Å. The largest moments, in μB, are 1.78 on Co.", "nearest_atoms_Å": ["Co 0.00 0.00 0.00", "S 0.65 -2.16 0.39", "S -2.16 0.65 0.39", "S 0.59 0.59 -2.21", "Zn -0.85 -0.85 2.03", "Zn 2.18 -0.86 -0.98", "Zn -0.86 2.18 -0.98"]}, "Bader_charges_and_volumes_in_r²SCAN": "Co +0.56 e and 12.7 Å³", "elastic_dipole_eV": {"r²SCAN": [7.6, 7.6, 6.9, -0.5, -0.5, -0.9], "HSE06": [7.3, 7.3, 6.5, -0.5, -0.5, -1.0], "PBEsol": [6.9, 6.9, 6.2, -0.3, -0.3, -0.4]}, "relaxation_volume_Å3": {"r²SCAN": 15.0, "HSE06": 14.9, "PBEsol": 13.5}, "relaxation_volume_with_the_Fermi_level_at_the_conduction_band_Å3": {"r²SCAN": 24.4, "HSE06": 25.1, "PBEsol": 22.2}}, "hop": {"largest_moves_between_its_ends": "Co by (-1.5, -1.5, -1.5) Å", "barrier_eV": {"r²SCAN": 0.59, "HSE06": 0.6, "PBEsol": 0.57}, "migration_dipole_eV": {"r²SCAN": [3.4, 3.4, 2.7, -0.5, -0.5, -0.9], "HSE06": [3.3, 3.3, 2.6, -0.5, -0.5, -1.0], "PBEsol": [3.5, 3.5, 2.8, -0.3, -0.3, -0.4]}, "migration_volume_Å3": {"r²SCAN": 6.5, "HSE06": 6.6, "PBEsol": 6.7}, "slopes_of_the_barrier": {"meV_per_%_of_biaxial_strain": {"(0 0 1)": {"r²SCAN": -37, "HSE06": -37, "PBEsol": -37}, "(0 1 0), (1 0 0)": {"r²SCAN": -20, "HSE06": -20, "PBEsol": -20}}, "meV_per_%_of_strain_under_uniaxial_stress": {"[1 1 0]": {"r²SCAN": -10, "HSE06": -9, "PBEsol": -15}, "[1 -1 0]": {"r²SCAN": -28, "HSE06": -29, "PBEsol": -23}, "[1 0 -1], [0 1 -1]": {"r²SCAN": -15, "HSE06": -15, "PBEsol": -14}, "[0 1 1], [1 0 1]": {"r²SCAN": -6, "HSE06": -5, "PBEsol": -7}}}, "classical_rates_with_an_assumed_prefactor_of_1e13_per_s": {"at_400_°C": {"log10_of_hops_per_s": {"r²SCAN": 8.6, "HSE06": 8.5, "PBEsol": 8.7}, "factor_at_1_GPa_of_pressure": {"r²SCAN": 0.5, "HSE06": 0.49, "PBEsol": 0.49}, "range_of_the_methods_in_decades": 0.2}}}, "agreement_of_the_methods": "Each of the defect's volumes and slopes has 3 methods. Of the 10 that aren't close to zero, they agree on every sign, and their range is a median 11% of the largest size.", "series_in_r²SCAN": {"hydrostatic_pressure": {"volume_change_%": [-1.5, 0.0, 1.5], "pressure_GPa": [1.22, 0.0, -1.14], "lowest_form": {"mean_distance_from_Co_to_its_4_nearest_Zn_Å": [2.517, 2.525, 2.533]}, "saddle": {"mean_distance_from_Co_to_its_3_nearest_S_Å": [2.302, 2.312, 2.327]}, "barrier_eV": [0.637, 0.589, 0.542]}, "biaxial_strain_on_(0 0 1)_unless_another_is_named": {"strain_%": [-2.0, -1.0, 0.0, 1.0, 2.0], "stress_GPa": [-2.03, -0.98, 0.0, 0.92, 1.78], "volume_change_per_unit_strain": 0.8, "lowest_form": {"mean_distance_from_Co_to_its_4_nearest_Zn_Å": [2.517, 2.521, 2.525, 2.53, 2.535]}, "saddle": {"plane": ["(0 1 0)", "(0 1 0)", null, "(0 0 1)", "(0 0 1)"], "mean_distance_from_Co_to_its_3_nearest_S_Å": [2.299, 2.306, 2.312, 2.315, 2.319]}, "barrier_eV": [0.634, 0.61, 0.589, 0.554, 0.522]}, "uniaxial_stress_along_[1 1 0]_unless_another_is_named": {"strain_%": [-1.0, 0.0, 1.0], "stress_GPa": [-0.99, 0.0, 0.96], "volume_change_per_unit_strain": 0.41, "lowest_form": {"mean_distance_from_Co_to_its_4_nearest_Zn_Å": [2.523, 2.525, 2.527]}, "saddle": {"direction": ["[0 1 1]", null, "[1 -1 0]"], "mean_distance_from_Co_to_its_3_nearest_S_Å": [2.31, 2.312, 2.315]}, "barrier_eV": [0.594, 0.589, 0.562]}}, "run_times": ["r²SCAN relaxation and search for lower states of the perfect supercell, in the DFT code (256 atoms): 295 s on 32 vCPUs (AMD EPYC).", "r²SCAN relaxation and search for lower states, in the DFT code (257 atoms): 591 s on 32 vCPUs (AMD EPYC 9755).", "r²SCAN relaxations and searches for lower states under strain of the perfect supercell, in the DFT code, 6 runs (256 atoms): 405 to 1,006 s each on 32 vCPUs (AMD EPYC, Intel Xeon).", "r²SCAN relaxations and searches for lower states under strain, in the DFT code (257 atoms): 4,215 s on 32 vCPUs (AMD EPYC 9755).", "r²SCAN saddle search and search for lower states, in the DFT code (257 atoms): 12,505 s on 32 vCPUs (AMD EPYC 9755).", "r²SCAN saddle searches and searches for lower states under strain, in the DFT code (257 atoms): 11,919 s on 32 vCPUs (Intel Xeon 6975P-C).", "HSE06 relaxation and search for lower states of the perfect supercell, in the DFT code (256 atoms): 50 s on one H200.", "HSE06 relaxation and search for lower states, in the DFT code (257 atoms): 66 s on one H100.", "HSE06 saddle search and search for lower states, in the DFT code (257 atoms): 2,719 s on one H100.", "PBEsol relaxation and search for lower states of the perfect supercell, in the DFT code (256 atoms): 278 s on 16 vCPUs (Intel Xeon).", "PBEsol relaxation and search for lower states, in the DFT code (257 atoms): 510 s on 16 vCPUs (Intel Xeon 6975P-C).", "PBEsol saddle search and search for lower states, in the DFT code (257 atoms): 2,062 s on 16 vCPUs (AMD EPYC 9755)."]}